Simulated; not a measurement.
{"formula": "Ga3AlP4", "space_group": "I-42m", "property": "point defect", "of": {"defect": "C on P's site"}, "method": {"name": "r²SCAN supercell at one k-point, searched from several starting structures in PBEsol, corrected for its size, and set against HSE06's band edges", "program": "VASP 6.6.1, with our DFT code for the band edges and the permittivity, and pydefect 0.10.1 for the correction", "known_error": "Twenty-four acceptors' levels were 0.26 eV from measured ones on average, and mostly too deep; formation energies were 0.5 eV off for Schottky and Frenkel pairs, nearly all in halides, and a like calculation of neutral oxygen vacancies was 0.8 eV off."}, "notes": ["Charges from +1 to −1 were calculated, in a supercell of 48 atoms whose images lie 10.2 Å apart. There, at one mean-value k-point, away from Γ, VASP relaxed ten defect structures with PBEsol, and then, with r²SCAN, the best at each charge that the defect held. A relaxation stops, often at its first step in the second functional, once it is predicted to gain under 4 meV more in the first or 8 meV in the second, and that gain is counted. One that runs out of steps may have up to 50 meV left. The size correction (after Kumagai and Oba) uses a static permittivity of 10.9.", "Only the nearest neighbours are listed, so longer bonds may be left out.", "The remaining notes are on the crystal's structure and ground state.", "The gap in r²SCAN is typically 20 to 30% too narrow, by our tests."], "caution": "Some of these results are doubtful; see the notes after them.", "structure": {"cell": {"a": 5.459, "c": 10.918}, "sites": [["Ga", "2a", 0, 0, 0], ["Ga", "4d", 0, 0.5, 0.25], ["Al", "2b", 0, 0, 0.5], ["P", "8i", 0.2503, 0.2503, 0.375]], "relaxed_in": "r²SCAN", "starting_structure": "a calculated one from the Alexandria database"}, "values": {"host_band_gap_eV": 2.29, "stable_charges": [0, -1], "transition_levels": [{"charges": "0/-1", "above_valence_band_eV": 0.07, "below_conduction_band_eV": 2.22, "kind": "shallow acceptor"}], "formation_energy_with_fermi_level_at_valence_band_top_eV": {"0": 2.32, "-1": 2.39}, "formation_energy_with_fermi_level_in_mid_gap_eV": 1.24, "growth_for_these_energies": {"favours_the_defect": "most", "chemical_potentials_from_elements_at_0_K_eV": {"C": 0.0, "P": -1.05}, "in_equilibrium_with": ["elemental C", "elemental Ga", "solid GaP from the Materials Project"]}}, "ground_state": {"method": "r²SCAN", "program": "our DFT code", "energy_above_hull_meV_per_atom": 3, "magnetic_order": "none"}, "notes_on_the_results": {"notes": ["Aligned by the mean electrostatic potential, HSE06's valence-band top lies 0.27 eV below r²SCAN's, and its conduction-band bottom 0.12 eV above r²SCAN's, whose gap is 1.89 eV with the supercell's settings. Unless it is said below, a deep level stays put while those edges move, so its depth changes by that edge's shift.", "The level (0/−1) is shallow: no deeper state of its hole was found by a search that began in PBEsol, and a hydrogen-like model with a calculated band mass of 0.6 free-electron masses binds it by roughly 0.069 eV.", "At a charge of −1, it has 1 Al at 2.01 Å and 3 Ga at 2.04 Å, where P had 3 Ga at 2.36 Å and 1 Al at 2.37 Å.", "These energies put the crystal 3 meV per atom above its competing phases of other formulas, which is within the functional's error, so it is taken as level with them, which narrows the chemical potentials' range or fixes them.", "With the Fermi level at the valence-band top, the formation energy is 3.45 eV at a charge of +1. By these runs that charge is never stable, and in a larger cell the defect may not keep it."]}, "run_times": {"this_property": ["Our DFT code, r²SCAN single point (8 atoms, 75 k-points): 3 s on 4 vCPUs (AMD EPYC 9R45).", "Our DFT code, HSE06 single point with band energies (8 atoms, 75 k-points, bands at 3 k-points): 34 s on 16 vCPUs (AMD EPYC).", "Our DFT code, r²SCAN single point with band energies (8 atoms, 147 k-points, bands at 4 k-points): 13 s on 4 vCPUs (Intel Xeon Platinum 8259CL).", "Our DFT code, r²SCAN DFPT Γ-point phonons, permittivity and Born charges with their ground state (8 atoms, 5×5×5 k-mesh, further k-points of its own for the field's response): 97 s on 4 vCPUs (Intel Xeon Platinum 8259CL).", "pydefect, finite-size charge corrections, 9 runs: 2 s each on 4 vCPUs (AMD EPYC), summing to 18 s.", "Its runs, timed or not, include those on the perfect crystal, and any on an element, but not those behind its hull of competing phases."]}}